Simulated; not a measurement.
{"formula": "Ni5GeSe2", "space_group": "I4/mmm", "property": "magnetic ordering temperature, exchange couplings and magnons", "method": {"name": "r²SCAN linear response, with a classical Monte Carlo", "program": "The DFT code and UppASD 6.0.2"}, "notes": ["The spins are turned slightly, with all the electrons free to relax, and the energy is mapped on E = −Σ J e·e over pairs of unit vectors, so a positive J favours parallel spins.", "The Curie–Weiss temperature is much rougher than an ordering temperature, and can have the wrong sign where couplings compete.", "A coupling's neighbours are the number of such pairs that an atom of its first site has, on average.", "An element's sites are numbered as they come in the structure."], "caution": "Some of these results are doubtful; see the notes after them.", "structure": {"cell": {"a": 3.576, "c": 17.91}, "sites": [["Ni", "2a", 0, 0, 0], ["Ni", "8g", 0, 0.5, 0.0963], ["Ge", "2b", 0, 0, 0.5], ["Se", "4e", 0, 0, 0.1785]], "relaxed_in": "r²SCAN+rVV10", "starting_structure": "a calculated one from the Open Quantum Materials Database"}, "values": {"neel_temperature_K": 104, "mean_field_temperature_K": 133, "curie_weiss_temperature_K": 89, "model_keeps_the_order": true, "magnon_bandwidth_meV": 377, "mean_spins_with_what_they_induce_μB": {"Ni2": 0.29}, "chief_couplings": [{"pair": "Ni2–Ni2", "distance_Å": 2.53, "neighbours": 4, "spins": "parallel", "J_meV": 5.73}, {"pair": "Ni2–Ni2", "distance_Å": 3.45, "neighbours": 1, "spins": "opposed", "J_meV": -0.26}, {"pair": "Ni2–Ni2", "distance_Å": 3.58, "neighbours": 2, "spins": "parallel", "J_meV": -1.57}, {"pair": "Ni2–Ni2", "distance_Å": 3.58, "neighbours": 2, "spins": "parallel", "J_meV": 0.92}, {"pair": "Ni2–Ni2", "distance_Å": 4.28, "neighbours": 4, "spins": "opposed", "J_meV": -0.39}, {"pair": "Ni2–Ni2", "distance_Å": 4.97, "neighbours": 2, "spins": "opposed", "J_meV": -0.57}, {"pair": "Ni2–Ni2", "distance_Å": 4.97, "neighbours": 2, "spins": "opposed", "J_meV": -0.4}, {"pair": "Ni2–Ni2", "distance_Å": 5.06, "neighbours": 4, "spins": "parallel", "J_meV": 1.35}, {"pair": "Ni2–Ni2", "distance_Å": 5.65, "neighbours": 8, "spins": "parallel", "J_meV": -0.2}, {"pair": "Ni2–Ni2", "distance_Å": 6.06, "neighbours": 4, "spins": "opposed", "J_meV": -0.28}, {"pair": "Ni2–Ni2", "distance_Å": 7.59, "neighbours": 4, "spins": "parallel", "J_meV": 0.68}]}, "ground_state": {"method": "r²SCAN+rVV10", "program": "dft", "energy_above_hull_meV_per_atom": 0, "magnetic_order": "antiferromagnetic"}, "notes_on_the_results": {"notes": ["In this calculation it is a metal.", "All of one atom's couplings add up to: Ni2 +34.4 meV. In such a sum each counts as positive where it favours this order. The model fades them out between 12 and 24 Å, and each sum is of the faded ones, though the chief couplings are given whole. In the model, parallel spins lie 5.7 meV per spin above this order, with the structure held.", "In the model this order is stable against every small turn, so no spiral, canting or other order lies lower.", "In one direction its order has next to no stiffness, since its layers or chains are hardly coupled or since couplings cancel, and a lone layer or chain of such spins never quite orders. So the Monte Carlo's figure is only an estimate: the temperature at which the order spreads across the finite sample that was simulated, or across one of its layers. Whether and where the real crystal orders would depend on its anisotropy and on quantum fluctuations, which are left out.", "The magnons are from linear spin-wave theory without anisotropy, and long waves travel at 36 km/s in the fastest direction and 22 in the slowest. But the long waves depend too much on distant couplings for that to be given as a value. The higher magnons would be broadened by the electrons' spin flips. The model holds these small moments at a fixed size, so its magnons may be far off.", "The response is on a k-mesh of 1,125 points, with a smearing of 0.1 eV.", "Moments this small change their size as they turn, which the model leaves out, so the temperatures may be wrong by a factor of two or more.", "A metal's distant couplings converge slowly. In our test on 142 metals of up to 16 atoms, by the force theorem, a k-mesh 1.5 times as fine, with the couplings faded out by 36 Å, changed the mean-field temperature by a median 1%. It changed those stiffnesses and magnon speeds that we would give as values by a median 3%, and one in ten by over 14%, and it reversed the order's stability against small turns in 9 of the metals.", "The remaining notes are on the crystal's structure and ground state.", "DFT often gives a metal weak moments that the real one lacks, so this one's may not be real."]}, "run_times": {"this_property": ["r²SCAN single point (8 atoms, 128 k-points, spin-polarised, light settings): 14 s on 4 vCPUs (AMD EPYC).", "r²SCAN single point with exchange couplings (8 atoms, 1,125 k-points, spin-polarised): 17 min on 8 vCPUs (Intel Xeon).", "UppASD, classical Heisenberg Monte Carlo temperature scan with the model's ground state and spin waves (4 spins and 4,068 couplings per cell, supercells of some thousands of spins): 6.3 min on 4 vCPUs (AMD EPYC).", "Together these used 2.7 vCPU-hours."]}}